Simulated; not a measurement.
{"formula": "La2CrNi3As4", "space_group": "P-4m2", "property": "orbital make-up of the electronic states", "method": {"name": "r²SCAN, with Löwdin's projections of the states", "program": "our DFT code", "known_error": "In our tests on 61 crystals, our DFT code and VASP agreed within 0.05 eV on a centre and 1 point on a share nine times in ten, but another choice of orbitals often changes a share by 10 to 60% of itself, and typically moves a centre by 0.1 eV, or by 0.3 for an early metal's d and 0.7 for a metal's p."}, "notes": ["Our DFT code projects the states on free atoms' orbitals, made orthogonal by Löwdin's method, and our own script averages over energy, so counts and shares are approximate.", "A shell's centre is the mean energy of the middle 80% of its filled states, over all its element's atoms, and its marks are the means around their 10% and 90% points. Its count includes its share of the bonds, so a formally empty shell has one too.", "Energies are from the Fermi level, and states are counted down to −12 eV, or −17 for La 5d, Cr 3d, As 4s and As 4p. A shell may have gaps between its marks, so its centre is a mean and needn't be a level. Weight in a distant band can pull a mark far out, and the centre too.", "Densities of states are of both spins, and are converged to about 5%, except beside narrow peaks and in dips. Those at the Fermi level are averaged over about 0.1 eV, so beside a steep edge they take in its tail.", "The rest of the states lies in shells that aren't named, such as most elements' outer s, or in no orbital, as between the atoms. Most metals' empty p shells aren't projected on, so their neighbours' counts and shares take in part of that weight.", "The d shell of La is wide enough to take in part of the neighbours' states, so its weight in the filled states and at the Fermi level can be too high.", "The f shell of La is empty in the free atom, so its count is mixed in from other states, and its weight in the filled states and at the Fermi level depends much on the projection.", "The remaining notes are on the crystal's structure and ground state.", "r²SCAN puts the magnetic metals Cr, Fe and Co too low in energy beside many of their compounds, so one that has been made can seem unstable, most of all where that element is among its competing phases.", "r²SCAN can give a metal moments that are too large, or that the real one lacks, and can choose the wrong order."], "structure": {"cell": {"a": 4.279, "c": 9.686}, "sites": [["La", "2g", 0, 0.5, 0.2582], ["Cr", "1a", 0, 0, 0], ["Ni", "1b", 0.5, 0.5, 0], ["Ni", "2g", 0, 0.5, 0.6092], ["As", "1c", 0.5, 0.5, 0.5], ["As", "1d", 0, 0, 0.5], ["As", "2g", 0, 0.5, 0.8616]], "relaxed_in": "r²SCAN", "starting_structure": "a calculated one from the Alexandria database"}, "values": {"filled_shells": {"La 5d": {"electrons_per_atom": 2.2, "centre_eV": null, "lower_mark_eV": null, "upper_mark_eV": -0.7}, "La 4f": {"electrons_per_atom": 0.2, "centre_eV": -2.01, "lower_mark_eV": -5.2, "upper_mark_eV": -0.4}, "Cr 3d": {"electrons_per_atom": 5.0, "centre_eV": -2.14, "lower_mark_eV": -4.4, "upper_mark_eV": -0.6}, "Ni 3d": {"electrons_per_atom": 8.9, "centre_eV": -2.1, "lower_mark_eV": -3.9, "upper_mark_eV": -0.9}, "As 4s": {"electrons_per_atom": 1.6, "centre_eV": -11.72, "lower_mark_eV": -12.8, "upper_mark_eV": -7.4}, "As 4p": {"electrons_per_atom": 3.7, "centre_eV": -4.03, "lower_mark_eV": -6.1, "upper_mark_eV": -1.4}}, "states_at_the_fermi_level_per_eV_per_atom": 0.41, "mean_states_per_eV_per_atom_in_ranges_from_the_fermi_level": {"−1.5 to 0 eV": 0.76, "−0.3 to 0 eV": 0.43, "0 to 0.3 eV": 0.37, "0 to 1.5 eV": 0.43}, "shares_at_the_fermi_level_percent": {"Ni 3d": 37, "As 4p": 23, "Cr 3d": 16, "La 5d": 13, "La 4f": 4, "As 4s": 3, "the rest": 5}, "states_at_the_fermi_level_per_eV_per_atom_of_its_element": {"La 5d": 0.27, "La 4f": 0.072, "Cr 3d": 0.66, "Ni 3d": 0.51, "As 4s": 0.029, "As 4p": 0.23}}, "ground_state": {"method": "r²SCAN", "program": "our DFT code", "energy_above_hull_meV_per_atom": 54, "magnetic_order": "ferromagnetic"}, "notes_on_the_results": {"notes": ["Part of La 5d lies far down, among the s bands, which pull its lower mark down to −9.7 eV, and can pull its centre too, which comes out at −3.31 eV, so neither is given as a value.", "Within 1.5 eV of the Fermi level the density of states, per eV and atom and averaged over about 0.1 eV, is highest (1.72) at the lower end of that range. Within 1.5 eV of the Fermi level it is lowest (0.33) at +0.45 eV."]}, "run_times": {"this_property": ["Our DFT code, r²SCAN single point with density of states (10 atoms, 256 k-points, 1,575-point k-mesh for the density of states, spin-polarised): 43 s on 16 vCPUs (AMD EPYC)."]}}